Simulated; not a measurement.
{"formula": "Tl2Ni3PdSe6", "space_group": "P-3m1", "property": "electric field gradients and quadrupole couplings", "method": {"name": "r²SCAN", "program": "our DFT code", "known_error": "In our tests on 74 crystals, 83 quadrupole couplings of various elements lay typically 10% from the measured ones, and within 25% four times in five, though small ones can be far off."}, "notes": ["The gradients are for atoms at rest. Vzz is the tensor's principal value of largest size. A coupling is the size of eQVzz/h, for the isotope's tabulated quadrupole moment Q (Stone, IAEA, INDC(NDS)-0833, 2021).", "Spin–orbit coupling is left out, which can move the gradients at and beside Tl. In our tests it moved some heavy elements' by next to nothing, and Bi's in Bi₂Se₃ by over half.", "The gradient at Ni is less sure than the known error says. In our repeats of gradients over 0.3 × 10²¹ V/m² that passed our other checks, our DFT code's and VASP's sizes differed by over a quarter at 17 of 48 sites of Ni and 12 of 44 of Ir, against 4% of all others.", "We haven't compared a gradient at Tl with measurement, so the known error doesn't cover it.", "The remaining notes are on the crystal's structure and ground state.", "The ground state's two gaps alone don't show whether spin–orbit coupling has inverted the bands."], "caution": "The crystal's structure or ground state is in some doubt; see the notes after the results.", "structure": {"cell": {"a": 7.21, "c": 5.921}, "sites": [["Tl", "2d", "1/3", "2/3", 0.3414], ["Ni", "3e", 0.5, 0, 0], ["Pd", "1a", 0, 0, 0], ["Se", "6i", 0.1772, 0.8228, 0.8002]], "relaxed_in": "r²SCAN", "starting_structure": "a calculated one from the Open Quantum Materials Database"}, "values": {"sites": {"Tl": {"Vzz_1e21_V_per_m2": -15.4, "asymmetry": 0.0}, "Ni": {"Vzz_1e21_V_per_m2": -7.15, "asymmetry": 0.03, "Vzz_axis": "at 88° to its shortest bond (to Se)", "isotope": "61Ni", "quadrupole_coupling_size_MHz": 28.0, "highest_NQR_line_MHz": 14.0}, "Pd": {"Vzz_1e21_V_per_m2": null}, "Se": {"Vzz_1e21_V_per_m2": -9.44, "asymmetry": 0.29}}}, "ground_state": {"method": "r²SCAN", "program": "our DFT code", "energy_above_hull_meV_per_atom": 18, "magnetic_order": "none"}, "notes_on_the_results": {"notes": ["In 10²¹ V/m², Vzz comes out as +1.15 (asymmetry 0.00) at Pd. That isn't given as a value, since it's what is left of large parts that cancel, on which our codes have disagreed.", "Among the atoms of Ni, Vzz lies along 3 different directions.", "By Löwdin's projections, Ni's d orbitals hold 8.80 electrons, and dxy + dx²−y² − (dxz + dyz)/2 − dz² is −0.54, with z along the axis of Vzz. These counts move charge from anions to cations, so they compare only between sites with like neighbours, and to about 0.03 electron. A positive imbalance makes Vzz more positive, but uneven p orbitals, which aren't counted, often outweigh it.", "The remaining notes are on the crystal's structure and ground state.", "Without spin–orbit coupling, a narrow gap in r²SCAN of a compound of Sb, Te, Hg or Tl can be too wide as well as too narrow."]}, "run_times": {"this_property": ["Our DFT code, r²SCAN single point with electric field gradients (12 atoms, 175 k-points): 19 s on 4 vCPUs (Intel Xeon).", "Our DFT code, r²SCAN single point (12 atoms, 175 k-points): 26 s on 4 vCPUs (Intel Xeon).", "Together these used 3.0 vCPU-minutes."]}}